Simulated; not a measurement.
{"property": "core-level binding energies and their shifts (XPS)", "surface": "α-cristobalite SiO₂(101) with 4.9 single silanols per nm²", "species": "What this step leaves on the surface.", "step": "Oxidant's insertion, on α-cristobalite SiO₂(101) with 4.9 single silanols per nm²: first InMe₃ binds at O–H and loses Me as CH₄; and in this step O₃ enters the grafted atom's bond to Me", "equation": "O–InMe₂* + O₃ → O–InMe(OOOMe)*", "notation": "A star marks what is bound to the surface. The atoms before a grafted atom count the surface's hydrogens that its ligands have taken, and it may be bonded to more. Me is methyl.", "molecules": ["InMe₃, trimethylindium (TMIn)", "O₃, ozone"], "structure_from": "r²SCAN+rVV10 in our DFT code relaxed it, after a search with a learned potential. In that functional the step's energy is -3.04 eV, where a negative one is downhill. That doesn't show that the step occurs, and the product may have lower forms.", "series": ["Core levels after a step on several surfaces: first InMe₃ binds at X–H and loses Me as CH₄; and in this step O₃ enters the grafted atom's bond to Me, changing the surface", "Core levels after a step on α-cristobalite SiO₂(101) with 4.9 single silanols per nm²: first MMe₃ binds at O–H and loses Me as CH₄; and in this step O₃ enters the grafted atom's bond to Me, changing the central atom M", "Core levels after a step on α-cristobalite SiO₂(101) with 4.9 single silanols per nm²: first InL₃ binds at O–H and loses L as HL; and in this step O₃ enters the grafted atom's bond to L, changing the ligand L", "Core levels after a step on α-cristobalite SiO₂(101) with 4.9 single silanols per nm²: first a precursor of In binds at O–H and loses Me as CH₄; and in this step O₃ enters the grafted atom's bond to Me, changing the rest of the precursor"], "slab": "The slab was cut from the bulk crystal, with two sheets of tetrahedra. Its lowest layers are held at the bulk's places, and their cut bonds are capped with H. Its top was annealed with the learned potential PET-MAD-S 1.6, and r²SCAN+rVV10 then chose among several forms. Here its cell has 67 O, 32 Si, 21 H, In and 2 C in all, on 1.63 nm², which makes 0.61 of the added species per nm².", "definition": "A binding energy is the energy that takes one electron out of that atom's core shell, with the other electrons relaxed and the nuclei held, as in the main line of an X-ray photoelectron spectrum (XPS). It counts from the clean face's vacuum level, with the substrate's own lines held where they are on the clean face, as spectra are aligned in practice. A measured spectrum counts from the sample's Fermi level, and so lies several eV lower, so it's the distances between the lines here, the substrate's included, that compare with one. A shift is this line less the other, so that a positive one is a higher binding energy. Its initial-state part is the change in the depth of the shell's Kohn–Sham level without a hole, and its final-state part is the rest, which is negative where the hole is better screened. Satellites, multiplets and vibrations are left out.", "method": "Plane-wave PAW DFT in VASP 6.6.1, in r²SCAN, HSE06 and PBEsol, all on that one structure, with a cutoff of 450 eV, real-space projectors, Gaussian smearing of 0.05 eV, the Γ point, and the Coulomb kernel cut off across the vacuum. The PAW files are O, Si_GW, H, In_d and C. Each energy is the difference of two self-consistent total energies, with and without the hole (ΔSCF). The hole is spherical and has no spin, and the rest of the core is frozen. The runs have no spin. The electron leaves the slab. Our own classical correction turns the thin slab, with a hole in every cell, into a thick solid with one hole. It treats the hole as a charge in a layered dielectric (after Komsa and Pasquarello, Phys. Rev. Lett. 110, 095505, 2013), whose permittivity is the slab's own answer to a field in r²SCAN. With a hole the bands' fillings are held, with few or no empty bands, so VASP's warnings of too few bands and of their order are expected. The energy is minimised until a step gains under 3 meV, or for at most 16 steps (twice, if those still gain over 30), in PBEsol from the ground state's orbitals, and then in each other functional from the last one's. That aims at the state which grows out of the ground state, though where the hole pulls an empty level down, electrons can drift into it. Charges are Bader's, from critic2, and count the hole's own. They're only a rough guide to a shift, since a hole makes its atom's basin swell, and the border between two atoms of one element moves easily. So a species' gain of Bader electrons overstates what the hole draws from the slab, most of all where its atom is bonded to the surface. A bond here is a distance within about 0.4 Å of the sum of two covalent radii.", "scale": "The calculation gives only differences, so each functional is made to match one measured line of each element, which no shift depends on: In 3d5/2 at 443.9 eV from the Fermi level in indium (as given by the X-Ray Data Booklet), with HSE06 made to match r²SCAN on InMe3 gas instead; O 1s at 539.9 eV in H2O gas (as given by Ozaki et al., 2016); C 1s at 290.84 eV in CH4 gas (as given by Wang and Chong, 2025); Si 2p3/2 at 107.1 eV in SiH4 gas (our estimate from the 107.3 eV that Ozaki et al., 2016 give for Si 2p, which we take for the doublet's centre). ", "known_errors": "Our lab check was on OH, water and small molecules on oxides, half of them on TiO₂. r²SCAN missed 14 measured shifts between two lines of one element in one sample by 0.30 eV on average, or 11% of their mean size (HSE06 by 0.31 eV and PBEsol by 0.29 eV), and by 1.1 at most, and had the right sign in 14 of the 14 of 0.2 eV or more. It missed 4 distances between lines of unlike elements by 0.34 eV on average, or 0.16% (HSE06 by 0.26 eV and PBEsol by 0.53 eV), and by 0.5 at most. That met our own marks. It had no case like this one, with such a species on this sort of substrate, so these values' errors may be larger. The scale of In is set in a metallic crystal, and carries over to other materials less well. On such scales r²SCAN's binding energies of gases were off from measurements by -0.1 to +0.1 eV for Sn, -1.2 to -0.3 eV for Ti, -1.1 to -0.3 eV for Cr, +0.3 to +0.4 eV for Fe and +0.2 to +0.9 eV for Co (at most 0.3%), and no other element was tested. A distance between such a line and another element's has that error too, and shifts between like compounds should be surer. On the molecules by which we chose the PAW files, r²SCAN's shifts differed on average from those of all-electron PySCF, whose whole core relaxes, by 0.04 eV for In (2%; 3 molecules; 0.08 eV in the final-state part alone), 0.03 eV for O (2%; 8 molecules; 0.05 eV in the final-state part alone), 0.05 eV for C (1%; 10 molecules; 0.03 eV in the final-state part alone) and 0.18 eV for Si (7%; 6 molecules; 0.11 eV in the final-state part alone). In tests on a few insulators and semiconductors, a line moved by 0.03 eV on average and 0.16 at most with the holes twice as far apart, at the same coverage (21 holes, in PBEsol); by 0.03 eV on average and 0.10 at most with a thicker slab (9 holes, in PBEsol); by 0.01 eV on average and 0.08 at most with a finer k-mesh (15 holes, in PBEsol); by 0.03 eV on average and 0.13 at most with a cutoff of 600 eV and exact projectors (9 holes, in r²SCAN). Between our thin slabs of one compound, the distance of the substrate's own lines from each other varies by up to about 0.4 eV (0.7 in SrTiO₃). No shift of a surface species from a free molecule was checked against measurements, and such a one also has the error of the face's vacuum level. The lines are for this coverage, and include the field of the species in the other cells. In three PBEsol tests outside metals, a quarter of the coverage moved a line by 0.14 to 0.37 eV, or 14 to 27% of the species' change to the vacuum level. A line also depends on its structure: bonds 0.02 Å shorter moved one molecule's Hf 4f by 0.22 eV.", "substrate": {"about": "Its own lines are of a hole on one atom near the clean slab's middle, which is only 4 Å under its outermost atoms, moved by their initial-state shifts to the mean of that element's atoms there.", "binding_energy_eV": {"Si 2p3/2": {"r²SCAN": 108.64, "HSE06": 108.69, "PBEsol": 108.4}, "O 1s": {"r²SCAN": 537.97, "HSE06": 537.95, "PBEsol": 537.94}}, "electronic_permittivity_in_the_slab's_middle_in_r²SCAN": 2.2, "change_of_the_vacuum_level_from_the_clean_face's_in_r²SCAN_eV": -0.22}, "lines": [{"line": "In 3d5/2", "atom": "In1", "which_is": "In in C2H6InO3, bonded to 2 O and C, and to 2 O of the surface", "atoms_like_it_with_itself": 1, "bond_lengths_ang": {"O": [2.11, 2.48], "C": [2.12], "surface O": [2.02, 2.4]}, "height_over_the_clean_face's_outermost_heavy_atom_ang": 1.2, "binding_energy_eV": {"r²SCAN": 450.99, "HSE06": 451.05, "PBEsol": 450.89}, "shifts": [{"from": "free InMe3's In bonded to 3 C", "eV": {"r²SCAN": 0.5, "HSE06": 0.56, "PBEsol": 0.39}, "initial-state_part_in_r²SCAN_eV": 1.03, "final-state_part_in_r²SCAN_eV": -0.53}], "in_r²SCAN": {"bader_charge_without_and_with_the_hole_e": [1.67, 2.1], "species'_gain_of_bader_electrons_with_the_hole": 0.2, "correction_for_the_hole's_images_already_included_eV": 2.2}}, {"line": "O 1s", "atom": "O2", "which_is": "O in C2H6InO3, bonded to O and In", "atoms_like_it_with_itself": 1, "bond_lengths_ang": {"O": [1.43], "In": [2.11]}, "hydrogen_bonds": ["accepted from O, 1.60 Å from the H"], "height_over_the_clean_face's_outermost_heavy_atom_ang": 1.5, "binding_energy_eV": {"r²SCAN": 537.92, "HSE06": 537.99, "PBEsol": 538.01}, "shifts": [{"from": "the substrate's own line", "eV": {"r²SCAN": -0.05, "HSE06": 0.04, "PBEsol": 0.07}, "initial-state_part_in_r²SCAN_eV": 0.63, "final-state_part_in_r²SCAN_eV": -0.68}, {"from": "free O3's O bonded to O", "eV": {"r²SCAN": -3.83, "HSE06": -3.76, "PBEsol": -3.77}, "initial-state_part_in_r²SCAN_eV": -1.95, "final-state_part_in_r²SCAN_eV": -1.88}], "in_r²SCAN": {"bader_charge_without_and_with_the_hole_e": [-0.59, -0.31], "species'_gain_of_bader_electrons_with_the_hole": 0.14, "correction_for_the_hole's_images_already_included_eV": 2.25}}, {"line": "C 1s", "atom": "C3", "which_is": "C in C2H6InO3, bonded to 3 H and O", "atoms_like_it_with_itself": 1, "bond_lengths_ang": {"H": [1.09, 1.09, 1.09], "O": [1.43]}, "height_over_the_clean_face's_outermost_heavy_atom_ang": 2.1, "binding_energy_eV": {"r²SCAN": 292.07, "HSE06": 292.14, "PBEsol": 291.98}, "shifts": [{"from": "free InMe3's C bonded to 3 H and In", "eV": {"r²SCAN": 2.72, "HSE06": 2.75, "PBEsol": 2.51}, "initial-state_part_in_r²SCAN_eV": 2.59, "final-state_part_in_r²SCAN_eV": 0.13}], "in_r²SCAN": {"bader_charge_without_and_with_the_hole_e": [0.42, -0.62], "species'_gain_of_bader_electrons_with_the_hole": 0.07, "correction_for_the_hole's_images_already_included_eV": 2.27}}, {"line": "O 1s", "atom": "O4", "which_is": "O in C2H6InO3, bonded to C, O and In", "atoms_like_it_with_itself": 1, "bond_lengths_ang": {"C": [1.43], "O": [1.47], "In": [2.48]}, "height_over_the_clean_face's_outermost_heavy_atom_ang": 2.7, "binding_energy_eV": {"r²SCAN": 539.48, "HSE06": 539.59, "PBEsol": 539.54}, "shifts": [{"from": "the substrate's own line", "eV": {"r²SCAN": 1.51, "HSE06": 1.64, "PBEsol": 1.6}, "initial-state_part_in_r²SCAN_eV": 2.09, "final-state_part_in_r²SCAN_eV": -0.58}, {"from": "free O3's O bonded to O", "eV": {"r²SCAN": -2.27, "HSE06": -2.17, "PBEsol": -2.23}, "initial-state_part_in_r²SCAN_eV": -0.49, "final-state_part_in_r²SCAN_eV": -1.78}], "in_r²SCAN": {"bader_charge_without_and_with_the_hole_e": [-0.64, -0.38], "species'_gain_of_bader_electrons_with_the_hole": 0.11, "correction_for_the_hole's_images_already_included_eV": 2.28}}, {"line": "O 1s", "atom": "O5", "which_is": "O in C2H6InO3, bonded to 2 O", "atoms_like_it_with_itself": 1, "bond_lengths_ang": {"O": [1.43, 1.47]}, "height_over_the_clean_face's_outermost_heavy_atom_ang": 2.8, "binding_energy_eV": {"r²SCAN": 540.45, "HSE06": 540.54, "PBEsol": 540.51}, "shifts": [{"from": "the substrate's own line", "eV": {"r²SCAN": 2.47, "HSE06": 2.59, "PBEsol": 2.57}, "initial-state_part_in_r²SCAN_eV": 2.83, "final-state_part_in_r²SCAN_eV": -0.36}, {"from": "free O3's O bonded to 2 O", "eV": {"r²SCAN": -6.85, "HSE06": -6.98, "PBEsol": -6.74}, "initial-state_part_in_r²SCAN_eV": -4.77, "final-state_part_in_r²SCAN_eV": -2.08}], "in_r²SCAN": {"bader_charge_without_and_with_the_hole_e": [-0.07, 0.02], "species'_gain_of_bader_electrons_with_the_hole": 0.12, "correction_for_the_hole's_images_already_included_eV": 2.27}}, {"line": "C 1s", "atom": "C6", "which_is": "C in C2H6InO3, bonded to 3 H and In", "atoms_like_it_with_itself": 1, "bond_lengths_ang": {"H": [1.09, 1.09, 1.09], "In": [2.12]}, "height_over_the_clean_face's_outermost_heavy_atom_ang": 2.4, "binding_energy_eV": {"r²SCAN": 289.9, "HSE06": 289.97, "PBEsol": 289.99}, "shifts": [{"from": "free InMe3's C bonded to 3 H and In", "eV": {"r²SCAN": 0.55, "HSE06": 0.59, "PBEsol": 0.52}, "initial-state_part_in_r²SCAN_eV": 1.15, "final-state_part_in_r²SCAN_eV": -0.6}], "in_r²SCAN": {"bader_charge_without_and_with_the_hole_e": [-0.4, -1.2], "species'_gain_of_bader_electrons_with_the_hole": 0.14, "correction_for_the_hole's_images_already_included_eV": 2.28}}, {"line": "O 1s", "atom": "O7", "which_is": "surface O bonded to H and Si, and to In of the species", "atoms_like_it_with_itself": 1, "bond_lengths_ang": {"H": [0.97], "Si": [1.66], "species In": [2.4]}, "height_over_the_clean_face's_outermost_heavy_atom_ang": 0.0, "binding_energy_eV": {"r²SCAN": 539.41, "HSE06": 539.42, "PBEsol": 539.3}, "shifts": [{"from": "the substrate's own line", "eV": {"r²SCAN": 1.44, "HSE06": 1.47, "PBEsol": 1.36}, "initial-state_part_in_r²SCAN_eV": 1.21, "final-state_part_in_r²SCAN_eV": 0.23}], "in_r²SCAN": {"bader_charge_without_and_with_the_hole_e": [-1.45, null], "correction_for_the_hole's_images_already_included_eV": 2.07}}, {"line": "O 1s", "atom": "O8", "which_is": "surface O bonded to Si, and to In of the species", "atoms_like_it_with_itself": 1, "bond_lengths_ang": {"Si": [1.58], "species In": [2.02]}, "height_over_the_clean_face's_outermost_heavy_atom_ang": -0.3, "binding_energy_eV": {"r²SCAN": 536.27, "HSE06": 536.24, "PBEsol": 536.33}, "shifts": [{"from": "the substrate's own line", "eV": {"r²SCAN": -1.7, "HSE06": -1.71, "PBEsol": -1.61}, "initial-state_part_in_r²SCAN_eV": -1.12, "final-state_part_in_r²SCAN_eV": -0.58}], "in_r²SCAN": {"bader_charge_without_and_with_the_hole_e": [-1.49, -0.84], "correction_for_the_hole's_images_already_included_eV": 2.07}}], "agreement_of_the_functionals": {"shifts_whose_sign_they_agree_on": 10, "shifts_whose_sign_they_disagree_on": 0, "other_shifts_within_0.1_eV_of_zero_in_one_or_more": 1, "their_mean_span": "0.13 eV, or 6% of the shifts' mean size"}, "clean_face's_top_atoms'_binding_energies_in_r²SCAN_eV": ["O bonded to H and Si, 0.3 Å deep: 538.52", "O bonded to 2 Si, 1.3 Å deep: 538.13", "O bonded to 2 Si, 1.9 Å deep: 538.04", "O bonded to 2 Si, 2.9 Å deep: 537.98"], "structure": {"about": "In Å, with z along the outward normal. The atoms with lines are numbered, and the rest of the species and the slab's nearest atoms follow.", "cell_ang": [[12.857, 0.0, 0.0], [-2.052, 12.692, 0.0], [0.0, 0.0, 22.0]], "atoms": ["In1 0.00 0.00 0.00", "O2 -0.21 2.08 0.29", "C3 -3.02 1.21 0.86", "O4 -1.78 0.86 1.49", "O5 -0.92 2.05 1.53", "C6 0.83 -1.54 1.20", "O7 2.05 0.28 -1.21", "O8 -1.34 -0.07 -1.51", "H 0.06 -1.93 1.86", "H 1.64 -1.14 1.80", "H 1.20 -2.34 0.55", "H -3.50 2.02 1.42", "H -2.86 1.47 -0.18", "H -3.62 0.30 0.92", "H 2.57 -0.52 -1.05", "Si -1.50 -0.66 -2.97", "H -1.14 3.00 -0.64", "Si 2.35 1.03 -2.67", "H -3.91 3.24 -1.26", "O -1.79 3.56 -1.16", "O 1.00 1.84 -2.96", "O 2.51 -3.14 -1.53", "O -0.98 0.42 -4.08", "O 2.57 -0.12 -3.78", "O -0.63 -2.02 -3.15", "O -3.02 -1.10 -3.33", "O 3.62 2.01 -2.54", "O -4.85 3.17 -1.51", "H 3.42 -3.20 -1.21", "O -4.34 1.12 -3.13", "Si -0.19 1.83 -4.08", "O 4.72 -1.33 -2.97"]}, "run_times": ["the ground state of a slab in VASP, in PBEsol and then r²SCAN and then HSE06, with its answer to a field (123 atoms): 1,454 s on 16 vCPUs (AMD EPYC).", "a core hole of a slab in VASP, in PBEsol and then r²SCAN and then HSE06, 8 runs (123 atoms): 572 to 1,331 s each on 16 vCPUs (AMD EPYC, Intel Xeon)."]}